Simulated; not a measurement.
{"formula": "VMn2Ni9", "space_group": "P4/mmm", "property": "relaxed structure and formation energy", "method": {"name": "r²SCAN", "program": "dft", "known_error": "On magnetic metals in our tests, it missed measured formation enthalpies by 0.08 eV per atom and volumes by 2% on average. Its competing phases and elements may have used any of our builds. Put on one zero, their energies agreed within 0.13 meV per atom in nine of ten, but about one magnetic run in fifty ended in another state."}, "notes": ["A learned potential took the relaxation's first steps, and DFT finished it. No distortion of lower symmetry was looked for, except any that an order of spins or orbitals brings, so the crystal may be unstable against one.", "The hull is built from a list of measured and predicted phases of these elements, in the same method. Most of those were relaxed by a learned potential and then loosely by DFT, which in a few left the potential's cell as it was.", "In our tests the cohesive energies of 22 transition metals missed by 0.4 eV per atom on average, and a compound carries its elements' errors in proportion.", "The states at the Fermi level are averaged over about 0.1 eV.", "A label such as Ni1 counts that element's sites, in the structure's order.", "The formation energy is relative to bcc V, antiferromagnetic δ-Mn (lower in r²SCAN than its usual form) and ferromagnetic fcc Ni.", "Our list of phases has no other structure of this formula, so none was compared.", "r²SCAN can give a metal moments that are too large, or that the real one lacks, and can choose the wrong order."], "caution": "Some of these results are doubtful; see the notes after them.", "structure": {"cell": {"a": 3.537, "c": 10.643}, "sites": [["V", "1a", 0, 0, 0], ["Mn", "2g", 0, 0, 0.3345], ["Ni", "1c", 0.5, 0.5, 0], ["Ni", "2e", 0, 0.5, 0.5], ["Ni", "2h", 0.5, 0.5, 0.3302], ["Ni", "4i", 0, 0.5, 0.1616]], "relaxed_in": "r²SCAN", "before_relaxation": {"source": "a calculated one from the Alexandria database", "space_group": "P4/mmm", "cell": {"a": 3.563, "c": 10.695}, "sites": [["V", "1a", 0, 0, 0], ["Mn", "2g", 0, 0, 0.3349], ["Ni", "1c", 0.5, 0.5, 0], ["Ni", "2e", 0, 0.5, 0.5], ["Ni", "2h", 0.5, 0.5, 0.3309], ["Ni", "4i", 0, 0.5, 0.1624]]}}, "values": {"formation_energy_eV_per_atom": -0.201, "energy_above_hull_meV_per_atom": 9, "cohesive_energy_eV_per_atom": 4.62, "band_gap_eV": 0.0, "states_at_fermi_level_per_eV_per_atom": 0.53, "unenhanced_sommerfeld_coefficient_mJ_per_K2_per_mol_of_atoms": 1.26, "density_g_per_cm3": 8.59, "volume_Å3_per_atom": 11.1, "magnetic_order": "antiferromagnetic", "kind_of_order_is_decided_in_this_method": false, "net_moment_μB_per_formula_unit": 0.0, "dimensions_of_bonding": 3, "is_polar": false, "nearest_neighbours_Å": {"Ni–Ni": 2.47, "V–Ni": 2.47, "Mn–Ni": 2.5}, "neighbours": {"V": "12 Ni (8 at 2.47 and 4 at 2.50 Å) [cuboctahedron]", "Mn": "12 Ni (8 at 2.50 and 4 at 2.55 Å) [cuboctahedron]", "Ni1": "8 Ni at 2.47 Å and 4 V at 2.50 Å [cuboctahedron]", "Ni2": "4 Mn at 2.50 Å and 8 Ni (4 at 2.50 and 4 at 2.53 Å) [cuboctahedron]", "Ni3": "4 Mn at 2.50 Å and 8 Ni (4 at 2.52 and 4 at 2.53 Å) [cuboctahedron]", "Ni4": "2 V at 2.47 Å, 8 Ni (2 at 2.47, 4 at 2.50 and 2 at 2.52 Å) and 2 Mn at 2.55 Å [cuboctahedron]"}, "shortest_distances_of_other_pairs_Å": {"Mn–Mn": 3.52, "V–V": 3.54, "V–Mn": 3.56}, "lowest_mixture_of_other_formulas": [{"formula": "MnNi3", "space_group": "Pm-3m", "share_of_atoms": 0.667, "formation_energy_eV_per_atom": -0.203, "structure_is_from": "the Materials Project"}, {"formula": "VNi3", "space_group": "I4/mmm", "share_of_atoms": 0.333, "formation_energy_eV_per_atom": -0.223, "structure_is_from": "the Materials Project"}], "energy_above_that_mixture_meV_per_atom": 9}, "notes_on_the_results": {"notes": ["The relaxed crystal is itself among the listed phases, one from Alexandria.", "The magnetic order is undecided, since the lowest states are too close to rank with confidence."]}, "run_times": {"relaxation_and_ground_state": ["The learned potential PET-OMat, first guess at the structure, which DFT may not use (12 atoms): 9 s on 4 vCPUs (AMD EPYC).", "r²SCAN single point, 4 runs (12 atoms, spin-polarised): from 14 s (100 k-points) to 42 s (256 k-points, light settings) on 4 vCPUs (AMD EPYC), summing to 95 s.", "r²SCAN single point, 14 runs (spin-polarised): from 10 s (12 atoms, 784 k-points) to 59 s (48 atoms, 64 k-points, light settings) on 16 vCPUs (AMD EPYC), summing to 5.4 min.", "r²SCAN relaxation (12 atoms, 288 k-points, spin-polarised, 5 steps): 15 s on 16 vCPUs (AMD EPYC).", "r²SCAN single point with band energies (24 atoms, 392 k-points, bands at 100 k-points, spin-polarised): 81 s on 16 vCPUs (AMD EPYC).", "Together these used 2.0 vCPU-hours."]}}